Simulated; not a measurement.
{"formula": "Sc2IrAg", "space_group": "Fm-3m", "property": "optical response and colour of a metal", "method": {"name": "r²SCAN", "program": "dft", "known_error": "In our tests on 21 metals, its reflectance near 633 nm missed the measured one by 4 percentage points in the median, but by 19 to 28 in copper, TiN and AuAl₂, and in an earlier test by 38 in VN."}, "notes": ["The spectrum is that of independent particles, without local fields or spin–orbit coupling. The free electrons' damping isn't calculated, but taken as 0.1 eV. The transitions between bands are smeared by 0.1 eV, and their lifetimes, which would smooth peaks and dips, are left out.", "A reflectance is a flat surface's at normal incidence, and the colour is that of its mirror reflection in daylight. They and ε are means over polarisations. The film is free-standing and has that mean ε, and the sunlight is AM1.5G. The sphere is far smaller than the wavelength, and a value for a range is a mean over photon energy. The dip is the lowest clear local minimum from 390 to 750 nm, and its place is only rough.", "r²SCAN puts the filled d bands of Ag too high, so any transitions from them begin too low, in a true metal by some tenths of an eV.", "The lowest plasmon is taken as the first energy at which ε₁ rises through zero with an ε₂ under 2, or under 5 if that zero is sharp. The strongest peak of energy loss can lie far higher. Over 8 eV ε₁ often grazes zero, so the plasmon can be many eV wide, and another zero could have counted. Its energy hasn't been tested against measurement."], "structure": {"cell": {"a": 6.598}, "sites": [["Sc", "8c", 0.25, 0.25, 0.25], ["Ir", "4a", 0, 0, 0], ["Ag", "4b", 0.5, 0.5, 0.5]], "relaxed_in": "r²SCAN", "starting_structure": "a calculated one from the Materials Project"}, "values": {"unscreened_plasma_energy_of_free_electrons_eV": 4.66, "lowest_plasmon_eV": 12.63, "interband_onset_eV": null, "reflectance_percent": {"450 nm": 34, "550 nm": 41, "633 nm": 52, "650 nm": 52}, "permittivity_at_633_nm": {"ε1": -3.2, "ε2": 13}, "dip_in_reflectance": {"wavelength_nm": 460, "reflectance_percent": 34}, "interband_ε2": {"0.5 eV": 43, "0.75 eV": 42, "1 eV": 34, "1.25 eV": 20, "1.5 eV": 11, "2 eV": 12, "3 eV": 9.1, "5 eV": 11}, "plasmonic_quality_−ε1/ε2_at_633_nm": 0.25, "colour_CIELAB": {"L*": 71, "a*": 7, "b*": 10, "C*": 12}, "sunlight_absorbed_by_an_opaque_piece_percent": 45, "daylight_through_a_10_nm_film_percent": 42, "absorption_of_a_small_sphere_in_water_um2_per_um3": {"400 to 700 nm": 20, "700 to 1350 nm": 7.7}, "mean_interband_ε2_from_800_to_2500_nm": 29}, "ground_state": {"method": "r²SCAN", "program": "dft", "energy_above_hull_meV_per_atom": 14, "magnetic_order": "none"}, "notes_on_the_results": {"notes": ["The mean ε₁ first rises through zero at 2.27 eV, but with an ε₂ of 9.0 that is too damped to count as a plasmon. The lowest zero that is sharp, or has little loss, is the plasmon at 12.63 eV.", "Up to 8 eV, the mean ε₂ of the transitions between bands has a local peak of 12 at 4.1 eV. It is already over 1 at 0.3 eV, the lowest energy that is looked at, so no onset is given. A clear window, in which it stays under 1 just above the plasmon, is looked for only where the plasmon lies under 5 eV.", "Between 0.5 and 5 eV, a small sphere of it in water absorbs with its most prominent peak at 2.27 eV, where its cross-section for each volume is 23 μm² per μm³ and ε is −0.03 + 9.0i. By 5 eV that cross-section has risen further, to 47. The sphere's plasmon needs ε₁ near −3.5 and a small ε₂."]}, "run_times": {"this_property": ["r²SCAN single point with independent-particle optics (4 atoms, 1,024 k-points, 67 bands, k·p interpolation between the k-points): 35 s on 4 vCPUs (AMD EPYC)."]}}